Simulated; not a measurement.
{"formula": "Cs3La2US6", "space_group": "C2/m", "property": "relaxed structure and formation energy", "method": {"name": "r²SCAN+rVV10", "program": "dft", "known_error": "On compounds of Pa to Cm in our tests, with or without rVV10, it missed over 50 measured formation enthalpies by 0.07 to 0.08 eV per atom and 147 volumes by 2.2% on average. Its competing phases and elements may have used any of our builds. Put on one zero, their energies agreed within 0.13 meV per atom in nine of ten, but about one magnetic run in fifty ended in another state."}, "notes": ["A learned potential took the relaxation's first steps, and DFT finished it. No distortion of lower symmetry was looked for, except any that an order of spins or orbitals brings, so the crystal may be unstable against one.", "The values with spin–orbit coupling rest on a further run, with no atom moved and the spins started along c. All the others leave it out. With Pa to Cm we haven't tested the coupling's effect on the formation energy against measurement, and it can differ much between functionals and between programs.", "The hull is built from a list of measured and predicted phases of these elements, in the same method. Most of those were relaxed by a learned potential and then loosely by DFT, which in a few left the potential's cell as it was.", "In our tests the cohesive energies of Th to Cm missed by up to 1 eV per atom.", "A label such as Cs1 counts that element's sites, in the structure's order.", "The formation energy is relative to bcc Cs, double hcp La, α-U and orthorhombic S₈.", "Our list of phases has no other structure of this formula, so none was compared.", "A partly filled 5f shell has several states in r²SCAN, and a calculation can end in one that is up to 0.1 eV per atom above the lowest, with another gap and another ranking of the magnetic orders.", "The moments on uranium are the spins alone, without the orbital moment, which opposes the spin and is usually as large or larger. The real moments on uranium, and their order, may be quite different, or they may vanish.", "Uranium has no stable isotope, so this crystal is radioactive.", "Its gap is called direct or indirect in the zone of the magnetic cell, which is twice as large as the crystal's primitive cell and folds its bands. r²SCAN puts the filled 5f levels of uranium too high and the empty ones too low, so the real gap may be much wider than r²SCAN's.", "Its two gaps alone don't show whether spin–orbit coupling has inverted the bands.", "r²SCAN+rVV10 can choose the wrong magnetic order, or give one to a crystal that really has none."], "structure": {"cell": {"a": 7.392, "b": 12.817, "c": 8.402, "beta": 107.1}, "sites": [["Cs", "2a", 0, 0, 0], ["Cs", "4g", 0, 0.3317, 0], ["La", "4h", 0, 0.1664, 0.5], ["U", "2d", 0, 0.5, 0.5], ["S", "4i", 0.2366, 0, 0.689], ["S", "8j", 0.2256, 0.3367, 0.6878]], "relaxed_in": "r²SCAN+rVV10", "before_relaxation": {"source": "a calculated one from the Alexandria database", "space_group": "C2/m", "cell": {"a": 7.417, "b": 12.853, "c": 8.448, "beta": 107.03}, "sites": [["Cs", "2a", 0, 0, 0], ["Cs", "4g", 0, 0.3312, 0], ["La", "4h", 0, 0.1665, 0.5], ["U", "2d", 0, 0.5, 0.5], ["S", "4i", 0.2405, 0, 0.6857], ["S", "8j", 0.2223, 0.3392, 0.6847]]}}, "values": {"formation_energy_eV_per_atom": -2.046, "energy_above_hull_meV_per_atom": 4, "cohesive_energy_eV_per_atom": 4.98, "band_gap_eV": 0.24, "gap_is_direct": true, "least_direct_gap_eV": 0.24, "density_g_per_cm3": 4.83, "volume_Å3_per_atom": 31.7, "magnetic_order": "antiferromagnetic", "kind_of_order_is_decided_in_this_method": true, "net_moment_μB_per_formula_unit": 0.0, "formation_energy_with_spin_orbit_eV_per_atom": -2.037, "band_gap_with_spin_orbit_eV": 0.14, "dimensions_of_bonding": 3, "is_polar": false, "nearest_neighbours_Å": {"U–S": 2.85, "La–S": 2.91, "Cs–S": 3.5}, "neighbours": {"Cs1": "6 S (4 at 3.50 and 2 at 3.55 Å)", "Cs2": "6 S (4 at 3.50 and 2 at 3.54 Å)", "La": "6 S at 2.91 Å [LaS₆ octahedron, angles 83 to 96°]", "U": "6 S at 2.85 Å [US₆ octahedron, angles 85 to 95°]", "S1": "1 U at 2.85 Å, 2 La at 2.91 Å and 3 Cs (2 at 3.50 and 1 at 3.55 Å)", "S2": "1 U at 2.85 Å, 2 La at 2.91 Å and 3 Cs (2 at 3.50 and 1 at 3.54 Å)"}, "lowest_mixture_of_other_formulas": [{"formula": "CsLaS2", "space_group": "P6_3/mmc", "share_of_atoms": 0.667, "formation_energy_eV_per_atom": -2.196, "structure_is_by_analogy": true}, {"formula": "CsUS2", "space_group": "P6_3/mmc", "share_of_atoms": 0.333, "formation_energy_eV_per_atom": -1.758, "structure_is_from": "Alexandria"}], "energy_above_that_mixture_meV_per_atom": 4}, "notes_on_the_results": {"notes": ["Through its 6 S, La shares edges with 3 La and 3 U. Through its 6 S, U shares edges with 6 La. That count leaves out Cs."]}, "run_times": {"relaxation_and_ground_state": ["The learned potential PET-OMat, first guess at the structure, which DFT may not use (12 atoms): 5 s on 4 vCPUs (AMD EPYC).", "r²SCAN+rVV10 single point (12 atoms, 3×3×3 k-mesh, spin-polarised): 1.9 min on 4 vCPUs (Intel Xeon).", "r²SCAN+rVV10 single point, 12 runs (spin-polarised): from 41 s (12 atoms, 120 k-points, light settings) to 7.0 min (12 atoms, 240 k-points) on 16 vCPUs (Intel Xeon), summing to 38 min.", "r²SCAN+rVV10 relaxation, 2 runs (spin-polarised): 2.5 min (12 atoms, 48 k-points, 5 steps) and 3.6 min (24 atoms, 24 k-points, 2 steps) on 16 vCPUs (Intel Xeon).", "r²SCAN+rVV10 relaxation (24 atoms, 24 k-points, spin-polarised, 2 steps): 4.8 min on 32 vCPUs (Intel Xeon).", "r²SCAN+rVV10 single point, 3 runs (light settings): from 7 s (12 atoms, 120 k-points) to 94 s (24 atoms, 90 k-points, spin-polarised) on 16 vCPUs, summing to 2.5 min.", "r²SCAN+rVV10 single point with band energies, 3 runs (24 atoms, spin-polarised): from 83 s (20 k-points, bands at 11 k-points) to 4.3 min (120 k-points, bands at 95 k-points) on 16 vCPUs, summing to 9.5 min.", "r²SCAN+rVV10+SOC single point with band energies, 2 runs (24 atoms, 20 k-points): 60 s (bands at 11 k-points) and 3.2 min (with a search for the band edges over many further k-points) on 16 vCPUs.", "Together these used 19 vCPU-hours."]}}